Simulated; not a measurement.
{"formula": "MgGe2O5", "space_group": "C2/c", "property": "surface energy and band edges", "of": {"face": "(1 0 0)", "termination": "O, with O at 0.35 Å and MgGe2O at 1.08 Å beneath it as cut"}, "method": {"name": "r²SCAN on a slab, with HSE06 for the band edges that are marked so", "program": "dft", "known_error": "In our tests on ten faces, ionisation energies were on average 0.4 eV off in HSE06 and 0.8 in r²SCAN, and up to 1.1 and 1.7 too low (MgO), and seven faces' affinities 0.3 and 0.4 eV off on average, and up to 0.9 and 1.2; the surface energy is untested."}, "notes": ["The band edges are the crystal's own, and leave out the face's states in the gap.", "The cut breaks 6.8 Ge–O (1.89 Å) and 6.8 Mg–O (2.16 Å) bonds per nm², for the two new faces together.", "The slab is bare and stoichiometric. A learned potential (PET-OMat) chose its cut and starting positions, from which r²SCAN relaxed it, with its middle held. A reconstruction may have been missed.", "The remaining notes are on the crystal's structure and ground state.", "The gap in r²SCAN is typically 20 to 30% too narrow, by our tests."], "structure": {"cell": {"a": 6.306, "b": 8.529, "c": 6.874, "beta": 113.87}, "sites": [["Mg", "4e", 0, 0.3217, 0.25], ["Ge", "4a", 0, 0, 0], ["Ge", "4e", 0, 0.6817, 0.25], ["O", "4e", 0, 0.0837, 0.25], ["O", "8f", 0.1262, 0.2007, 0.6181], ["O", "8f", 0.1867, 0.4492, 0.9331]], "relaxed_in": "r²SCAN", "starting_structure": "a guess, made by putting other elements into another crystal's structure, and relaxing or resizing it with learned potentials", "slab": {"atoms": 96, "thickness_A": 17.3, "surface_cell": {"a": 6.87, "b": 8.53, "gamma": 90.0}}}, "values": {"surface_energy_J_per_m2": 0.64, "ionisation_energy_eV": 7.53, "electron_affinity_eV": 4.24, "ionisation_energy_hse06_eV": 8.41, "electron_affinity_hse06_eV": 3.98, "gap_at_face_eV": 2.86, "filled_surface_states_above_valence_top_eV": 0.28, "empty_surface_states_below_conduction_bottom_eV": 0.15, "tensile_surface_stress_averaged_over_directions_N_per_m": 3.7, "outer_atoms_move_out_from_slab_middle_A": {"O": -0.09}}, "ground_state": {"method": "r²SCAN", "program": "dft", "energy_above_hull_meV_per_atom": 90, "magnetic_order": "none"}, "notes_on_the_results": {"notes": ["The remaining notes are on the crystal's structure and ground state.", "Another structure of this formula, one built by analogy in space group P-1, lies 56 meV per atom below the crystal."]}, "run_times": {"this_property": ["The learned potential PET-OMat, first guess at the structure, which DFT may not use (16 atoms): 13 s on 4 vCPUs (AMD EPYC).", "The learned potential PET-OMat, screening and relaxations of candidate slabs, 4 runs: from 2.1 min (at most 128 atoms, 1 face) to 14 min (at most 128 atoms, 13 faces) on 16 vCPUs (AMD EPYC), summing to 25 min.", "r²SCAN relaxation in a fixed cell, 5 runs (cell with vacuum): from 24 s (48 atoms, 9 k-points, 9 steps) to 61 s (80 atoms, 12 k-points, 9 steps) on 16 vCPUs, summing to 3.5 min.", "r²SCAN single point, 6 runs (cell with vacuum): from 12 s to 32 s (both of those: 48 atoms, 12 k-points) on 16 vCPUs, summing to 2.3 min.", "r²SCAN single point, 4 runs: from 13 s (16 atoms, 81 k-points) to 31 s (64 atoms, 4 k-points, cell with vacuum) on 4 vCPUs (Intel Xeon), summing to 73 s.", "r²SCAN single point with band energies, 2 runs (cell with vacuum): 80 s (80 atoms, 12 k-points, bands at 29 k-points) and 85 s (96 atoms, 9 k-points, bands at 16 k-points) on 16 vCPUs (Intel Xeon).", "r²SCAN single point with band energies, 2 runs (16 atoms, bands at 1 k-point): 8 s (30 k-points) and 10 s (45 k-points) on 4 vCPUs (Intel Xeon).", "HSE06 single point with band energies (16 atoms, 30 k-points, bands at 1 k-point): 11 s on 16 vCPUs (Intel Xeon).", "HSE06 single point, 2 runs (cell with vacuum): 67 s (64 atoms, 4 k-points) and 81 s (48 atoms, 6 k-points) on 16 vCPUs (Intel Xeon).", "Together these used 9.7 vCPU-hours.", "These runs were for 3 cuts of its faces together."]}}